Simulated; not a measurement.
{"formula": "Ca2CoRh4B4", "space_group": "Fmmm", "property": "relaxed structure and formation energy", "method": {"name": "r²SCAN", "program": "dft", "known_error": "On alloys and other crystals with few anions or none in our tests, it missed measured formation enthalpies by 0.05 eV per atom and volumes by 1.5% on average. Its competing phases and elements may have used any of our builds. Put on one zero, their energies agreed within 0.13 meV per atom in nine of ten, but about one magnetic run in fifty ended in another state."}, "notes": ["A learned potential took the relaxation's first steps, and DFT finished it. No distortion of lower symmetry was looked for, except any that an order of spins or orbitals brings, so the crystal may be unstable against one.", "The hull is built from a list of measured and predicted phases of these elements, in the same method. Most of those were relaxed by a learned potential and then loosely by DFT, which in a few left the potential's cell as it was.", "In our tests the cohesive energies of 22 transition metals missed by 0.4 eV per atom on average, and a compound carries its elements' errors in proportion.", "The states at the Fermi level are averaged over about 0.1 eV.", "A label such as Rh1 counts that element's sites, in the structure's order.", "Our list of phases has no other structure of this formula, so none was compared.", "r²SCAN puts the magnetic metals Cr, Fe and Co too low in energy beside many of their compounds, so one that has been made can seem unstable, most of all where that element is among its competing phases. In our tests, the formation energies of CoSb, Co₂P, Zr₂Co, HfCo₂, FeGe, FeSi and Cr₃Si lay about 0.1 to 0.2 eV per atom above measured ones, but those of Pt's alloys with Cr or Fe (CrPt₃, FePt, FePt₃ and Fe₃Pt) lay about as far below."], "values": {"formation_energy_eV_per_atom": -0.597, "energy_above_hull_meV_per_atom": 36, "cohesive_energy_eV_per_atom": 5.64, "band_gap_eV": 0.0, "states_at_fermi_level_per_eV_per_atom": 0.35, "unenhanced_sommerfeld_coefficient_mJ_per_K2_per_mol_of_atoms": 0.82, "density_g_per_cm3": 6.93, "volume_Å3_per_atom": 12.94, "magnetic_order": "none", "dimensions_of_bonding": 3, "is_polar": false, "nearest_neighbours_Å": {"Co–B": 2.02, "Rh–B": 2.13, "Ca–B": 2.94}, "neighbours": {"Ca": "6 B (2 at 2.94 and 4 at 3.07 Å), 8 Rh (4 at 2.97 and 4 at 3.13 Å), 1 Ca at 3.12 Å and 2 Co at 3.14 Å [2 more B at 3.27 Å]", "Co": "4 B at 2.02 Å, 4 Rh at 2.71 Å and 4 Ca at 3.14 Å", "Rh1": "4 B at 2.19 Å, 2 Co at 2.71 Å, 4 Rh (2 at 2.73 and 2 at 2.79 Å) and 4 Ca at 3.13 Å", "Rh2": "4 B at 2.13 Å, 4 Rh (2 at 2.73 and 2 at 2.79 Å) and 4 Ca at 2.97 Å", "B": "1 Co at 2.02 Å, 4 Rh (2 at 2.13 and 2 at 2.19 Å) and 3 Ca (1 at 2.94 and 2 at 3.07 Å)"}, "lowest_mixture_of_other_formulas": [{"formula": "CaRh2B2", "space_group": "Fddd", "share_of_atoms": 0.909, "formation_energy_eV_per_atom": -0.696, "structure_is_from": "the Materials Project"}, {"formula": "Co", "share_of_atoms": 0.091}], "energy_above_that_mixture_meV_per_atom": 36}, "structure": {"cell": {"a": 5.451, "b": 9.355, "c": 11.16}, "sites": [["Ca", "8i", 0, 0, 0.36], ["Co", "4a", 0, 0, 0], ["Rh", "8e", 0.25, 0.25, 0], ["Rh", "8f", 0.25, 0.25, 0.25], ["B", "16m", 0, 0.1512, 0.1289]], "relaxed_in": "r²SCAN", "before_relaxation": {"source": "a calculated one from the Open Quantum Materials Database", "space_group": "Fmmm", "cell": {"a": 5.484, "b": 9.416, "c": 11.214}, "sites": [["Ca", "8i", 0, 0, 0.3597], ["Co", "4a", 0, 0, 0], ["Rh", "8e", 0.25, 0.25, 0], ["Rh", "8f", 0.25, 0.25, 0.25], ["B", "16m", 0, 0.1505, 0.1292]]}}, "notes_on_the_results": {"notes": ["The formation energy is relative to fcc Ca, ferromagnetic fcc Co (lower in r²SCAN than its usual form), fcc Rh and α-rhombohedral B.", "No lower state came from starting with parallel or opposed spins."]}, "run_times": {"relaxation_and_ground_state": ["The learned potential PET-OMat, first guess at the structure, which DFT may not use (11 atoms): 9 s on 4 vCPUs (AMD EPYC).", "r²SCAN single point, 6 runs (11 atoms): from 11 s (256 k-points, light settings) to 27 s (240 k-points, spin-polarised, light settings) on 4 vCPUs (AMD EPYC), summing to 1.8 min.", "r²SCAN single point, 5 runs: from 11 s (11 atoms, 9×9×9 k-mesh) to 29 s (22 atoms, 128 k-points, spin-polarised, light settings) on 16 vCPUs (AMD EPYC), summing to 88 s.", "r²SCAN relaxation (11 atoms, 256 k-points, 6 steps): 8 s on 16 vCPUs (AMD EPYC).", "r²SCAN single point with band energies (11 atoms, 360 k-points, bands at 251 k-points): 14 s on 16 vCPUs (AMD EPYC).", "Together these used 37 vCPU-minutes."]}}